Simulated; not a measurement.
{"formula": "TiBr4", "space_group": "P2_1/c", "property": "refractive index and optical absorption", "method": {"name": "r²SCAN+rVV10 by independent particles, moved to HSE06's gap, without excitons, local fields, phonons or spin–orbit coupling", "program": "dft", "known_error": "In our tests on three crystals of molecules or rare-gas atoms the refractive index was 6 to 9% too high, partly because their relaxed cells are denser than the measured ones."}, "notes": ["The onsets rest on HSE06's gap, which is too narrow in such crystals, and leave out excitons, which lower a real edge and so take back much of that error, or reverse it. In our two tests, that gap lay 0.3 and 0.4 eV above the measured edge of absorption.", "Coordinates of k are in the reciprocal axes of the conventional cell.", "The remaining notes are on the crystal's structure and ground state.", "In a crystal of molecules, the gap in r²SCAN+rVV10 was typically 35 to 45% narrower than by G₀W₀ in our tests."], "structure": {"cell": {"a": 10.121, "b": 6.773, "c": 10.134, "beta": 101.79}, "sites": [["Ti", "4e", 0.2499, 0.0789, 0.3694], ["Br", "4e", 0.066, 0.0774, 0.1899], ["Br", "4e", 0.1906, 0.5827, 0.0508], ["Br", "4e", 0.3116, 0.0972, 0.9276], ["Br", "4e", 0.4279, 0.5849, 0.8043]], "relaxed_in": "r²SCAN+rVV10", "starting_structure": "a calculated one from the Materials Project"}, "values": {"refractive_index_at_long_wavelengths": 1.98, "electronic_permittivity": 3.93, "refractive_index_at_589_nm": 2.08, "birefringence_at_long_wavelengths": 0.001, "birefringence_at_589_nm": 0.001, "abbe_number": 12, "onset_of_direct_absorption_at_1_per_μm_eV": 3.81, "onset_above_band_gap_eV": 0.05, "onset_of_direct_absorption_at_10_per_μm_eV": 3.87, "direct_absorption_at_589_nm_per_μm": 0, "efficiency_of_an_ideal_solar_cell_0.5_μm_thick_by_direct_absorption_percent": 0.2}, "ground_state": {"method": "r²SCAN+rVV10", "program": "dft", "energy_above_hull_meV_per_atom": 0, "magnetic_order": "none"}, "notes_on_the_results": {"notes": ["Every transition is moved up by 0.86 eV, which makes the least direct gap 3.80 eV, as in HSE06. The band gap in HSE06 is 3.76 eV, and without phonons nothing is absorbed between the two.", "The transition across r²SCAN+rVV10's least direct gap, at a point near k = (0, 0.43, 0), is weak: its Kane energy 2|p|²/m is 0.06 eV, as a mean over polarisations. Several states lie at each end, and the Kane energy is summed over those at one end. The first transition at that point whose mean Kane energy is 1 eV or more lies 0.34 eV higher. But absorption is strong just above that gap, so the transition across the least direct gap doesn't describe the edge.", "The polarisations' onsets lie close together: their spread, from where one reaches 1 per μm to where all do, is 0.02 eV.", "Up to 11 eV, the mean ε₂, smoothed by 0.1 eV, has peaks of 6.1 at 4.1 eV, 6.3 at 4.8 eV and 5.3 at 7.2 eV."]}, "run_times": {"this_property": ["HSE06 single point with band energies (20 atoms, 18 k-points, bands at 8 k-points): 19 s on 32 vCPUs (AMD EPYC).", "r²SCAN+rVV10 single point with independent-particle optics (20 atoms, 24 k-points, 216 bands, k·p interpolation between the k-points): 86 s on 4 vCPUs (AMD EPYC).", "r²SCAN+rVV10 single point with independent-particle optics (20 atoms, 24 k-points, 1 k-point for the optics, 67 empty bands): 27 s on 16 vCPUs (AMD EPYC).", "Together these used 23 vCPU-minutes."]}}